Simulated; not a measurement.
{"formula": "Sc4Te5Se", "space_group": "C2/m", "property": "Bader charges", "method": {"name": "r²SCAN+rVV10, with Bader's analysis of the density", "program": "our DFT code", "known_error": "In our tests on over 100 crystals, our DFT code's and VASP's mean charges of an element differed by 0.01 e in the median, and by about 0.3 e at most, in perchlorates, where our DFT code's match a calculation with all the electrons."}, "notes": ["Sites are numbered by element in the order of the structure's list, and are given only where an element's atoms differ by 0.05 e or more.", "A Bader charge is not an oxidation state: in a salt it's usually smaller, and in an alloy it also counts how the atoms share the space.", "Our own script averages the atoms' charges, and gives any maximum of the density on a bond between two like atoms of a non-metal or metalloid to those atoms.", "Electrons between the atoms, as in an electride, count as an atom's unless the density has a maximum there.", "The values leave out spin–orbit coupling."], "values": {"mean_charges_e": {"Sc": 1.68, "Te": -1.06, "Se": -1.41}, "charges_of_unlike_sites_e": {"Te1": -1.09, "Te2": -1.12, "Te3": -1.0}, "mean_basin_volumes_Å3": {"Sc": 11.7, "Te": 41.2, "Se": 31.8}}, "structure": {"cell": {"a": 17.683, "b": 4.023, "c": 8.208, "beta": 102.94}, "sites": [["Sc", "4i", 0.1662, 0, 0.5882], ["Sc", "4i", 0.4974, 0, 0.2512], ["Te", "2a", 0, 0, 0], ["Te", "4i", 0.335, 0, 0.6698], ["Te", "4i", 0.3349, 0, 0.1662], ["Se", "2c", 0, 0, 0.5]], "relaxed_in": "r²SCAN+rVV10", "starting_structure": "a calculated one from the Alexandria database"}, "ground_state": {"method": "r²SCAN+rVV10", "program": "our DFT code", "energy_above_hull_meV_per_atom": 90, "magnetic_order": "none"}, "run_times": {"this_property": ["Our DFT code, r²SCAN+rVV10 single point with Bader charges (10 atoms, 288 k-points): 19 s on 16 vCPUs (AMD EPYC)."]}}